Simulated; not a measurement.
{"formula": "SnGe7Te8", "space_group": "R3m", "property": "shifts of the vibrations at Γ with pressure", "method": {"name": "harmonic modes at Γ, from force constants by displacements in r²SCAN+rVV10, in cells with 1% less and more volume, with the shape and atoms relaxed", "program": "The DFT code, with our own scripts for the modes and their slopes", "known_error": "In our tests on 14 insulators without moments, half of 62 measured slopes, all under 10 cm⁻¹ per GPa, were met within 0.4, and nine in ten within 1.1."}, "notes": ["A Grüneisen parameter is −d ln ν/d ln V, and a slope is that times the frequency over the bulk modulus, both at zero pressure and 0 K.", "In our tests, two codes' Grüneisen parameters differed by up to 0.15 for lines above 170 cm⁻¹, and mostly by up to 0.4 for those from 90 to 150, and none under 90 was compared. For a line near 90 cm⁻¹ that pressure softens fast, they were −5.9 and −4.4.", "Polar modes are taken at their transverse frequencies.", "The values leave out spin–orbit coupling."], "caution": "The crystal's structure or ground state is in some doubt; see the notes after the results.", "structure": {"cell": {"a": 8.415, "c": 21.837}, "sites": [["Sn", "3a", 0, 0, 0], ["Ge", "3a", 0, 0, 0.4979], ["Ge", "9b", 0.1672, 0.8328, 0.3267], ["Ge", "9b", 0.1662, 0.8338, 0.8279], ["Te", "3a", 0, 0, 0.2611], ["Te", "3a", 0, 0, 0.7614], ["Te", "9b", 0.1619, 0.8381, 0.5923], ["Te", "9b", 0.1685, 0.8315, 0.0964]], "relaxed_in": "r²SCAN+rVV10", "starting_structure": "an ordered model of a disordered alloy, made by putting other elements into a structure from the Materials Project or the Crystallography Open Database and relaxing it with the learned potential PET-OMat"}, "values": {"highest_mode_slope_cm-1_per_GPa": 1.1, "highest_mode_gruneisen_parameter": 0.21, "least_gruneisen_parameter_of_modes_from_50_cm-1": -1.7, "modes": [{"frequency_cm-1": 51, "symmetry": "E", "allowed_in": "Raman and infrared", "gruneisen_parameter": -0.3, "slope_cm-1_per_GPa": -0.5, "kinetic_energy_and_motion": "Te 42%, Ge 31%, Sn 27%"}, {"frequency_cm-1": 55, "symmetry": "A1", "allowed_in": "Raman and infrared", "gruneisen_parameter": 0.4, "slope_cm-1_per_GPa": 0.7, "kinetic_energy_and_motion": "Te 54%, Ge 24%, Sn 22%"}, {"frequency_cm-1": 56, "symmetry": "A2", "allowed_in": "neither Raman nor infrared", "gruneisen_parameter": 0.1, "slope_cm-1_per_GPa": 0.1, "kinetic_energy_and_motion": "Te 55%, Ge 45%"}, {"frequency_cm-1": 57, "symmetry": "E", "allowed_in": "Raman and infrared", "gruneisen_parameter": 0.9, "slope_cm-1_per_GPa": 1.6, "kinetic_energy_and_motion": "Te 67%, Ge 32%"}, {"frequency_cm-1": 62, "symmetry": "E", "allowed_in": "Raman and infrared", "gruneisen_parameter": 3.8, "slope_cm-1_per_GPa": 6.9, "kinetic_energy_and_motion": "Te 57%, Ge 42%"}, {"frequency_cm-1": 73, "symmetry": "A1", "allowed_in": "Raman and infrared", "gruneisen_parameter": 0.2, "slope_cm-1_per_GPa": 0.5, "kinetic_energy_and_motion": "Te 59%, Ge 27%"}, {"frequency_cm-1": 74, "symmetry": "A2", "allowed_in": "neither Raman nor infrared", "gruneisen_parameter": 2.3, "slope_cm-1_per_GPa": 4.9, "kinetic_energy_and_motion": "Te 56%, Ge 44%"}, {"frequency_cm-1": 76, "symmetry": "E", "allowed_in": "Raman and infrared", "gruneisen_parameter": 1.1, "slope_cm-1_per_GPa": 2.5, "kinetic_energy_and_motion": "Te 54%, Ge 34%"}, {"frequency_cm-1": 78, "symmetry": "E", "allowed_in": "Raman and infrared", "gruneisen_parameter": 1.0, "slope_cm-1_per_GPa": 2.2, "kinetic_energy_and_motion": "Te 58%, Ge 42%"}, {"frequency_cm-1": 81, "symmetry": "A1", "allowed_in": "Raman and infrared", "gruneisen_parameter": 3.6, "slope_cm-1_per_GPa": 8.5, "kinetic_energy_and_motion": "Te 72%, Ge 28%"}, {"frequency_cm-1": 88, "symmetry": "A1", "allowed_in": "Raman and infrared", "gruneisen_parameter": 2.3, "slope_cm-1_per_GPa": 6.0, "kinetic_energy_and_motion": "Te 82%, Ge 17%"}, {"frequency_cm-1": 89, "symmetry": "E", "allowed_in": "Raman and infrared", "gruneisen_parameter": 2.2, "slope_cm-1_per_GPa": 5.7, "kinetic_energy_and_motion": "Te 52%, Ge 47%"}, {"frequency_cm-1": 94, "symmetry": "E", "allowed_in": "Raman and infrared", "gruneisen_parameter": -1.7, "slope_cm-1_per_GPa": -4.7, "kinetic_energy_and_motion": "Ge 58%, Te 41%; stretches Ge–Te"}, {"frequency_cm-1": 97, "symmetry": "E", "allowed_in": "Raman and infrared", "gruneisen_parameter": 1.7, "slope_cm-1_per_GPa": 4.8, "kinetic_energy_and_motion": "Te 57%, Ge 39%"}, {"frequency_cm-1": 98, "symmetry": "A2", "allowed_in": "neither Raman nor infrared", "gruneisen_parameter": -0.2, "slope_cm-1_per_GPa": -0.7, "kinetic_energy_and_motion": "Ge 55%, Te 45%; stretches Ge–Te"}, {"frequency_cm-1": 98, "symmetry": "A1", "allowed_in": "Raman and infrared", "gruneisen_parameter": 2.1, "slope_cm-1_per_GPa": 6.1, "kinetic_energy_and_motion": "Ge 42%, Te 34%, Sn 24%"}, {"frequency_cm-1": 101, "symmetry": "E", "allowed_in": "Raman and infrared", "gruneisen_parameter": 1.2, "slope_cm-1_per_GPa": 3.6, "kinetic_energy_and_motion": "Te 60%, Ge 21%, Sn 19%"}, {"frequency_cm-1": 114, "symmetry": "A1", "allowed_in": "Raman and infrared", "gruneisen_parameter": 0.1, "slope_cm-1_per_GPa": 0.5, "kinetic_energy_and_motion": "Ge 64%, Te 34%; stretches Ge–Te"}, {"frequency_cm-1": 114, "symmetry": "E", "allowed_in": "Raman and infrared", "gruneisen_parameter": 0.2, "slope_cm-1_per_GPa": 0.7, "kinetic_energy_and_motion": "Ge 57%, Te 37%; stretches Ge–Te"}, {"frequency_cm-1": 128, "symmetry": "A1", "allowed_in": "Raman and infrared", "gruneisen_parameter": 0.1, "slope_cm-1_per_GPa": 0.6, "kinetic_energy_and_motion": "Te 58%, Sn 21%, Ge 21%; stretches Sn–Te and Ge–Te"}, {"frequency_cm-1": 133, "symmetry": "E", "allowed_in": "Raman and infrared", "gruneisen_parameter": 0.3, "slope_cm-1_per_GPa": 1.3, "kinetic_energy_and_motion": "Te 54%, Ge 36%"}, {"frequency_cm-1": 136, "symmetry": "E", "allowed_in": "Raman and infrared", "gruneisen_parameter": -0.6, "slope_cm-1_per_GPa": -2.3, "kinetic_energy_and_motion": "Ge 60%, Te 40%; stretches Ge–Te"}, {"frequency_cm-1": 137, "symmetry": "A1", "allowed_in": "Raman and infrared", "gruneisen_parameter": 0.4, "slope_cm-1_per_GPa": 1.6, "kinetic_energy_and_motion": "Te 66%, Ge 31%"}, {"frequency_cm-1": 138, "symmetry": "A2", "allowed_in": "neither Raman nor infrared", "gruneisen_parameter": 0.2, "slope_cm-1_per_GPa": 1.0, "kinetic_energy_and_motion": "Ge 57%, Te 43%; stretches Ge–Te"}, {"frequency_cm-1": 138, "symmetry": "E", "allowed_in": "Raman and infrared", "gruneisen_parameter": 0.3, "slope_cm-1_per_GPa": 1.1, "kinetic_energy_and_motion": "Te 57%, Ge 41%"}, {"frequency_cm-1": 145, "symmetry": "E", "allowed_in": "Raman and infrared", "gruneisen_parameter": 0.2, "slope_cm-1_per_GPa": 0.8, "kinetic_energy_and_motion": "Ge 53%, Te 45%"}, {"frequency_cm-1": 146, "symmetry": "A1", "allowed_in": "Raman and infrared", "gruneisen_parameter": -1.4, "slope_cm-1_per_GPa": -5.8, "kinetic_energy_and_motion": "Ge 64%, Te 36%; stretches Ge–Te"}, {"frequency_cm-1": 174, "symmetry": "E", "allowed_in": "Raman and infrared", "gruneisen_parameter": 0.29, "slope_cm-1_per_GPa": 1.4, "kinetic_energy_and_motion": "Ge 76%, Te 18%"}, {"frequency_cm-1": 175, "symmetry": "A1", "allowed_in": "Raman and infrared", "gruneisen_parameter": 0.38, "slope_cm-1_per_GPa": 1.9, "kinetic_energy_and_motion": "Ge 79%, Te 17%"}, {"frequency_cm-1": 181, "symmetry": "A1", "allowed_in": "Raman and infrared", "gruneisen_parameter": 0.21, "slope_cm-1_per_GPa": 1.1, "kinetic_energy_and_motion": "Ge 72%, Te 25%"}], "bulk_modulus_GPa": 34, "percent_change_of_axes_for_1_percent_of_volume": {"a": 0.17, "c": 0.67}}, "ground_state": {"method": "r²SCAN+rVV10", "program": "dft", "energy_above_hull_meV_per_atom": 30, "magnetic_order": "none"}, "notes_on_the_results": {"notes": ["A separate calculation of its harmonic spectrum, by frozen waves, found no imaginary mode at its own wavevectors.", "The remaining notes are on the crystal's structure and ground state.", "In r²SCAN+rVV10, a gap as narrow as this crystal's is often half the real one, or less."]}, "run_times": {"this_property": ["r²SCAN+rVV10 relaxation in a fixed cell, 5 runs (16 atoms, 108 k-points): from 12 s (1 step) to 33 s (5 steps) on 16 vCPUs (AMD EPYC), summing to 1.9 min.", "r²SCAN+rVV10 finite-difference Γ-point phonons with their ground state, 4 runs (16 atoms): from 6.8 min (108 k-points) to 21 min (7×7×7 k-mesh) on 16 vCPUs (AMD EPYC), summing to 68 min.", "Together these used 19 vCPU-hours."]}}